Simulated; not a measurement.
{"formula": "Sr2RuTaO6", "space_group": "Fm-3m", "property": "orbital make-up of the electronic states", "method": {"name": "r²SCAN, with Löwdin's projections of the states", "program": "our DFT code", "known_error": "In our tests on 61 crystals, our DFT code and VASP agreed within 0.05 eV on a centre and 1 point on a share nine times in ten, but another choice of orbitals often changes a share by 10 to 60% of itself, and typically moves a centre by 0.1 eV, or by 0.3 for an early metal's d and 0.7 for a metal's p."}, "notes": ["Our DFT code projects the states on free atoms' orbitals, made orthogonal by Löwdin's method, and our own script averages over energy, so counts and shares are approximate.", "A shell's centre is the mean energy of the middle 80% of its filled states, over all its element's atoms, and its marks are the means around their 10% and 90% points. Its count includes its share of the bonds, so a formally empty shell has one too.", "What a shell has below the lowest energy that is counted, as in the 2s bands of N, O and F, is left out, so its count can be short.", "Energies are from the Fermi level, and states are counted down to −12 eV. A shell may have gaps between its marks, so its centre is a mean and needn't be a level. Weight in a distant band can pull a mark far out, and the centre too.", "Densities of states are of both spins, and are converged to about 5%, except beside narrow peaks and in dips. Those at the Fermi level are averaged over about 0.1 eV, so beside a steep edge they take in its tail.", "The rest of the states lies in shells that aren't named, such as most elements' outer s, or in no orbital, as between the atoms. Most metals' empty p shells aren't projected on, so their neighbours' counts and shares take in part of that weight.", "The empty d shell of Sr is projected on for the shares, and not for the counts.", "The d shell of Sr is wide enough to take in part of the neighbours' states, so its weight at the Fermi level can be too high.", "These states are calculated without spin–orbit coupling, which would split Ta 5d.", "The remaining notes are on the crystal's structure and ground state.", "Without a U, r²SCAN can turn an insulating oxide or halide with moments into a metal.", "The magnetic orders were compared without spin–orbit coupling, which is strong on Ru, and can change which is lowest.", "r²SCAN can give a metal moments that are too large, or that the real one lacks, and can choose the wrong order."], "caution": "The crystal's structure or ground state is in some doubt; see the notes after the results.", "values": {"filled_shells": {"Ru 4d": {"electrons_per_atom": 6.2, "centre_eV": -3.09, "lower_mark_eV": -7.2, "upper_mark_eV": -0.3}, "Ta 5d": {"electrons_per_atom": 2.5, "centre_eV": -6.12, "lower_mark_eV": -7.6, "upper_mark_eV": -2.4}, "O 2p": {"electrons_per_atom": 5.1, "centre_eV": -4.94, "lower_mark_eV": -7.2, "upper_mark_eV": -2.9}}, "states_at_the_fermi_level_per_eV_per_atom": 0.32, "mean_states_per_eV_per_atom_in_ranges_from_the_fermi_level": {"−1.5 to 0 eV": 0.31, "−0.3 to 0 eV": 0.31, "0 to 0.3 eV": 0.27, "0 to 1.5 eV": 0.067}, "shares_at_the_fermi_level_percent": {"Ru 4d": 71, "O 2p": 24, "Sr 4d": 2, "Ta 5d": 2, "the rest": 2}, "states_at_the_fermi_level_per_eV_per_atom_of_its_element": {"Sr 4d": 0.035, "Ru 4d": 2.28, "Ta 5d": 0.05, "O 2p": 0.13}}, "structure": {"cell": {"a": 7.965}, "sites": [["Sr", "8c", 0.25, 0.25, 0.25], ["Ru", "4a", 0, 0, 0], ["Ta", "4b", 0.5, 0.5, 0.5], ["O", "24e", 0.2527, 0, 0]], "relaxed_in": "r²SCAN", "starting_structure": "a calculated one from the Alexandria database"}, "ground_state": {"method": "r²SCAN", "program": "our DFT code", "energy_above_hull_meV_per_atom": 20, "magnetic_order": "ferromagnetic"}, "notes_on_the_results": {"notes": ["Within 1.5 eV of the Fermi level the density of states, per eV and atom and averaged over about 0.1 eV, is highest (0.45) at −0.85 eV. It stays above half of that from −1.18 to +0.28 eV. Within 1.5 eV of the Fermi level it is lowest (0.000) at +1.15 eV.", "The remaining notes are on the crystal's structure and ground state.", "The Ru ions lie on a symmetry axis and, by a rough count from the net moment, may have their d level partly filled. Uniform strains that split it led to no clearly lower state, but no run started from a Jahn–Teller distortion that alternates from ion to ion. So r²SCAN could have missed a gap that needs such a distortion, or an order of the orbitals or charges."]}, "run_times": {"this_property": ["Our DFT code, r²SCAN single point with density of states, 2 runs (10 atoms, 8×8×8 k-mesh, 14×14×14 k-mesh for the density of states, spin-polarised): 11 to 17 s each on 16 vCPUs (AMD EPYC).", "Of these, the runs added for the analysis of the shells (methods run: r²SCAN) used 2.9 vCPU-minutes.", "Of these, the runs added for the analysis of the Fermi level (methods run: r²SCAN) used 4.5 vCPU-minutes.", "A calculation may also rest on runs that weren't added for it."]}}